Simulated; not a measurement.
{"formula": "ScPO4", "space_group": "P6_3mc", "property": "spin–orbit splittings at the band edges", "method": {"name": "r²SCAN with spin–orbit coupling", "program": "dft", "known_error": "In our tests on 11 semiconductors with no atom heavier than tellurium, r²SCAN's split-off energies were typically 5% under the measured ones (in Carrier and Wei, arXiv:cond-mat/0403409), while its gaps are usually too narrow, and its spin splittings have had only one test against measurement (Sakano et al., arXiv:1205.3005)."}, "notes": ["The bands, and so the gap, were made self-consistent with spin–orbit coupling, with no atom moved.", "The remaining notes are on the crystal's structure and ground state.", "The gap in r²SCAN is typically 20 to 30% too narrow, by our tests."], "structure": {"cell": {"a": 5.696, "c": 9.265}, "sites": [["Sc", "2b", "1/3", "2/3", 0], ["P", "2b", "1/3", "2/3", 0.3759], ["O", "2b", "1/3", "2/3", 0.2108], ["O", "6c", 0.4796, 0.5204, 0.431]], "relaxed_in": "r²SCAN", "starting_structure": "a calculated one from the Open Quantum Materials Database"}, "values": {"r²SCAN_gap_without_the_coupling_eV": 5.8, "r²SCAN_gap_with_the_coupling_eV": 5.79, "valence_top_at": "Γ", "conduction_bottom_at": "Γ", "valence_spin_splitting_meV": 0, "valence_spin_splitting_coefficient_α_eV_Å": "under 0.05", "conduction_spin_splitting_meV": 0, "conduction_spin_splitting_coefficient_α_eV_Å": "under 0.05"}, "measured": ["Measured on ScPO4 (I41/amd): optical gap 7.5 eV (powder, exciton peak in VUV luminescence excitation spectrum)."], "ground_state": {"method": "r²SCAN", "program": "dft", "energy_above_hull_meV_per_atom": 153, "magnetic_order": "none"}, "notes_on_the_results": {"notes": ["Without the coupling, neither edge is a threefold level that lies clear of the other bands, so no split-off energy is given.", "Spins at the valence edge: the band's two branches lie within 1 meV of each other. Near Γ they have no splitting that is linear in k, or one with a coefficient under 0.05 eV Å. The fit gives about 0.008, which is too small to be resolved here.", "Spins at the conduction edge: the band's two branches lie within 1 meV of each other. Near Γ they have no splitting that is linear in k, or one with a coefficient under 0.05 eV Å.", "The remaining notes are on the crystal's structure and ground state.", "The crystal lies 153 meV per atom above another structure of this formula, a measured one (COD 9001949) in space group I4_1/amd."]}, "run_times": {"this_property": ["r²SCAN+SOC single point with band energies (12 atoms, 48 k-points, with a search for the band edges over many further k-points): 15 s on 16 vCPUs (AMD EPYC)."]}}